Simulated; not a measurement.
{"formula": "CaPdSeO6", "space_group": "P312", "property": "electronic permittivity and Born charges", "method": {"name": "HSE06 perturbation theory, with the ions held, on the structure from r²SCAN", "program": "dft", "known_error": "In our tests of HSE06 on 19 crystals without moments, the electronic permittivity was typically 2% from the measured one, and at worst 35% too low."}, "notes": ["The indices and the reflectance, at normal incidence, hold well below the gap and above the vibrations, and the polarisability is by Clausius and Mossotti's relation. A single permittivity is a mean over directions, and the single index and the reflectance follow from the mean electronic permittivity. The principal indices are listed lowest first, and the birefringence is their spread.", "Tensors have x along a and y in the plane of a and b, and a Born tensor is that of the atom at its site's listed position, with a row for each direction of the field.", "The structure's stability wasn't tested in HSE06.", "The remaining notes are on the crystal's structure and ground state.", "In our tests on compounds of Rh, Ir, Pd, Pt or Au with oxygen or a halogen, the gap in r²SCAN was typically 30 to 50% narrower than HSE06's, which may itself be too wide."], "values": {"electronic_permittivity": 4.48, "refractive_index": 2.12, "principal_refractive_indices": [1.766, 2.273, 2.273], "birefringence": 0.507, "reflectance_below_the_gap": 0.128, "electronic_polarisability_Å3_per_formula_unit": 13.9, "electronic_permittivity_tensor": [[5.17, 0, 0], [0, 5.17, 0], [0, 0, 3.12]], "born_charges_e": [{"site": "Ca", "mean": 2.8, "tensor": [[2.49, 0, 0], [0, 2.49, 0], [0, 0, 3.41]]}, {"site": "Pd", "mean": 2.87, "tensor": [[3.65, 0, 0], [0, 3.65, 0], [0, 0, 1.32]]}, {"site": "Se", "mean": 4.75, "tensor": [[6.04, 0, 0], [0, 6.04, 0], [0, 0, 2.18]]}, {"site": "O", "mean": -1.74, "tensor": [[-1.43, 0.59, 0.45], [0.01, -2.62, -0.18], [0.49, -0.04, -1.15]]}]}, "structure": {"cell": {"a": 4.998, "c": 5.026}, "sites": [["Ca", "1a", 0, 0, 0], ["Pd", "1d", "1/3", "2/3", 0.5], ["Se", "1f", "2/3", "1/3", 0.5], ["O", "6l", 0.3812, 0.0272, 0.7058]], "relaxed_in": "r²SCAN", "starting_structure": "a calculated one from the Alexandria database"}, "ground_state": {"method": "r²SCAN", "program": "dft", "energy_above_hull_meV_per_atom": 60, "magnetic_order": "none"}, "run_times": {"this_property": ["HSE06 single point (9 atoms, 4×4×4 k-mesh): 11 s on 16 vCPUs (AMD EPYC).", "HSE06 DFPT permittivity and Born charges with their ground state (9 atoms, 4×4×4 k-mesh, further k-points of its own for the field's response): 26 s on 16 vCPUs (AMD EPYC).", "Together these used 9.9 vCPU-minutes."]}}